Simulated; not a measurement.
{"formula": "BaSi2O5", "space_group": "C2/c", "property": "point defect", "of": {"defect": "La on Ba's site", "site": ["Ba", "4a", 0, 0, 0]}, "method": {"name": "r²SCAN supercell at one k-point, searched from several starting structures in PBEsol, corrected for its size, and set against HSE06's band edges", "program": "VASP 6.6.1, with our DFT code for the band edges and the permittivity, and pydefect 0.10.1 for the correction", "known_error": "Twenty donors' levels were 0.15 eV from measured ones on average, but the seven deeper than 0.1 eV were 0.4 off and the worst 1.4; formation energies were 0.5 eV off for Schottky and Frenkel pairs, nearly all in halides, and a like calculation of neutral oxygen vacancies was 0.8 eV off."}, "notes": ["Charges from +1 to −1 were calculated, in a supercell of 96 atoms whose images lie 9.3 Å apart. There, at one mean-value k-point, away from Γ, VASP relaxed twelve defect structures with PBEsol, and then, with r²SCAN, the best at each charge that the defect held. A relaxation stops, often at its first step in the second functional, once it is predicted to gain under 4 meV more in the first or 8 meV in the second, and that gain is counted. One that runs out of steps may have up to 50 meV left. The size correction (after Kumagai and Oba) uses a static permittivity of 6.7 to 9.2 by axis. Of two sites it is on the one that is lowest at a charge of +1, by 0.38 eV in PBEsol. Its other charges were started only there, and on another site its levels may differ.", "Only the nearest neighbours are listed, so longer bonds may be left out.", "The remaining notes are on the crystal's structure and ground state.", "The gap in r²SCAN is typically 20 to 30% too narrow, by our tests."], "caution": "Some of these results are doubtful; see the notes after them.", "values": {"stable_charges": null, "transition_levels": null}, "structure": {"cell": {"a": 23.231, "b": 4.657, "c": 13.655, "beta": 97.53}, "sites": [["Ba", "4a", 0, 0, 0], ["Ba", "8f", 0.1638, 0.4523, 0.4362], ["Si", "8f", 0.0664, 0.1069, 0.7711], ["Si", "8f", 0.1022, 0.4116, 0.1504], ["Si", "8f", 0.237, 0.3758, 0.1795], ["O", "4e", 0, 0.77, 0.25], ["O", "8f", 0.0705, 0.4665, 0.5498], ["O", "8f", 0.0693, 0.1217, 0.1807], ["O", "8f", 0.0864, 0.0064, 0.3789], ["O", "8f", 0.1077, 0.3792, 0.7476], ["O", "8f", 0.1687, 0.322, 0.1355], ["O", "8f", 0.2297, 0.0072, 0.9061], ["O", "8f", 0.2369, 0.4354, 0.7806]], "relaxed_in": "r²SCAN", "starting_structure": "a measured one from the Crystallography Open Database"}, "ground_state": {"method": "r²SCAN", "program": "our DFT code", "energy_above_hull_meV_per_atom": 0, "magnetic_order": "none"}, "notes_on_the_results": {"notes": ["The band edges are HSE06's, by our DFT code, 6.6 eV apart. Aligned by the mean electrostatic potential, HSE06's valence-band top lies 0.81 eV below r²SCAN's, and its conduction-band bottom 0.31 eV above r²SCAN's, whose gap is 5.45 eV with the supercell's settings. Unless it is said below, a deep level stays put while those edges move, so its depth changes by that edge's shift.", "The defect's levels aren't settled, since at a charge of −1 a run didn't finish or didn't settle.", "The study goes on without counting those runs of the defect, so none of the numbers below is settled. As the Fermi level rises through the gap, the defect's charge goes from +1 to 0. (+1/0) lies 4.57 eV above the valence-band top and 2.00 eV below the conduction-band bottom: its electron traps itself on a single La (one with 8 O neighbours). That comes from the closed shell's own orbital, counted from the band edge, which avoids the self-interaction that spreads such a carrier. This level moves with that edge, so HSE06's shift is no part of its depth. A missing state could only deepen the donor level.", "At a charge of +1, it has 8 O at 2.48 to 2.78 Å, where Ba had 8 O at 2.75 to 3.00 Å. At a charge of 0 the defect has the trapped electron. 100% of its orbital is on one La. The La's 8 bonds to O, of 2.48 to 2.78 Å, lengthen by between 0.03 and 0.27 Å.", "Formation energy, not settled: −0.88 eV with the Fermi level in mid-gap (−4.17 eV at the valence-band top and 0.40 eV at the conduction-band bottom), under the conditions of growth that favour the defect most, with chemical potentials, counted from the elements at 0 K, of −3.37 eV for La and −2.70 eV for Ba, in equilibrium with elemental Si, solid SiO₂ from the Materials Project and solid Ba₂La₂Si₄O₁₃ (structure by analogy). Where the energy is below zero, the defect would form until it had moved the Fermi level.", "At a charge of 0 the defect can capture a hole from the valence-band top, which frees 4.57 eV. Its luminescence isn't settled, since its levels aren't, so these numbers are only for information. The atoms then move, by 3.9 amu^½ Å in mass-weighted distance, and give 1.39 eV to phonons, so the emission peaks at 3.18 eV. Of that relaxation, 0.44 eV is the correction for the cell's size, mostly for the ions' polarisation beyond it. The motion and its forces are only those within the cell. By the forces that set off that motion, the phonons' mean energy is 61 meV, and so the Huang–Rhys factor is 23. That makes the band 0.69 eV wide at half its height in the cold, and 0.75 eV at 300 K. The two states' parabolas cross 1.8 eV up, which is the classical barrier to capture without light. Any error in HSE06's gap passes into these energies.", "At a charge of −1 at least one starting structure didn't settle, or rearranged the whole cell, and is left out. Where La has a partly filled d or f shell, its levels are less sure, since r²SCAN misplaces such a shell. At a charge of −1 the extra electrons spread widely from each of the search's usual starting structures that settled in PBEsol, whose conduction band lies too low. So four distorted starting structures were relaxed again at a k-point where that band lies 0.71 eV higher. The lowest structure that kept those electrons localised was relaxed in r²SCAN at the usual k-point, and kept them there too.", "Another form of this crystal is 5 meV per atom lower, so this one may be unstable to a distortion that this supercell can't hold."]}, "run_times": {"this_property": ["Our DFT code, r²SCAN single point (48 atoms, 15 k-points): 13 s on 16 vCPUs (AMD EPYC).", "Our DFT code, HSE06 single point (48 atoms, 10 k-points): 2.6 min on 32 vCPUs (AMD EPYC).", "Our DFT code, r²SCAN single point with band energies (48 atoms, 48 k-points, bands at 4 k-points): 21 s on 16 vCPUs (AMD EPYC).", "Our DFT code, r²SCAN DFPT Γ-point phonons, permittivity and Born charges with their ground state (48 atoms, 15 k-points, further k-points of its own for the field's response): 2.3 min on 16 vCPUs (AMD EPYC).", "pydefect, finite-size charge corrections, 17 runs: 2 to 4 s each on 4 vCPUs, summing to 42 s.", "Its runs, timed or not, include those on the perfect crystal, and any on an element, but not those behind its hull of competing phases."]}}